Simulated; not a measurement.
{"formula": "SrSn2Cl6·5H2O", "space_group": "C2/c", "property": "point defect", "of": {"defect": "F on O's site", "site": ["O", "4e", 0, 0.218, 0.25]}, "method": {"name": "HSE06 supercell at one k-point, with the atoms held where r²SCAN+rVV10 left them after a search in PBEsol, and corrected for its size", "program": "VASP 6.6.1, with our DFT code for the band gap and the permittivities, and pydefect 0.10.1 for the correction"}, "notes": ["Charges from +1 to −1 were calculated, in a supercell of 96 atoms whose images lie 10.6 Å apart. There, at one mean-value k-point, away from Γ, VASP relaxed 13 defect structures with PBEsol, and then, with r²SCAN+rVV10, the best at each charge that the defect held. A relaxation stops, often at its first step in the second functional, once it is predicted to gain under 4 meV more in the first or 8 meV in the second, and that gain is counted. One that runs out of steps may have up to 50 meV left. The size correction (after Kumagai and Oba) uses a static permittivity of 9.8 to 15.2 by axis. Of three sites it is on the one that is lowest at a charge of +1, by 0.09 and 0.19 eV in PBEsol. Its other charges were started only there, and on another site its levels may differ.", "Only the nearest neighbours are listed, so longer bonds may be left out.", "The remaining notes are on the crystal's structure and ground state.", "The gap in r²SCAN+rVV10 is typically 20 to 30% too narrow, by our tests."], "caution": "Some of these results are doubtful; see the notes after them.", "values": {"host_band_gap_eV": 4.82, "stable_charges": [1, -1], "transition_levels": [{"charges": "+1/-1", "above_valence_band_eV": 2.32, "below_conduction_band_eV": 2.51}]}, "structure": {"cell": {"a": 14.737, "b": 11.898, "c": 8.95, "beta": 115.77}, "sites": [["Sr", "4e", 0, 0.0076, 0.25], ["Sn", "8f", 0.1331, 0.3954, 0.9806], ["O", "4e", 0, 0.218, 0.25], ["O", "8f", 0.0757, 0.0911, 0.5627], ["O", "8f", 0.1822, 0.0737, 0.3152], ["H", "8f", 0.0573, 0.2673, 0.2741], ["H", "8f", 0.0567, 0.1702, 0.5439], ["H", "8f", 0.1489, 0.0936, 0.6241], ["H", "8f", 0.1861, 0.117, 0.2259], ["H", "8f", 0.2226, 0.1152, 0.4157], ["Cl", "8f", 0.0576, 0.3668, 0.5935], ["Cl", "8f", 0.1416, 0.1739, 0.9634], ["Cl", "8f", 0.1909, 0.3592, 0.3004]], "relaxed_in": "r²SCAN+rVV10", "starting_structure": "a calculated one from the Materials Project"}, "ground_state": {"method": "r²SCAN+rVV10", "program": "our DFT code", "energy_above_hull_meV_per_atom": 2, "magnetic_order": "none"}, "notes_on_the_results": {"notes": ["VASP then ran HSE06 on four of the defect's structures and on the perfect cell, with the atoms held. Those are the states that were stable in r²SCAN or might become so, and the hybrid hasn't tested any other charge. The valence-band top is the perfect cell's highest level, moved by r²SCAN's step from its k-point to the true top, and the gap of 4.8 eV is HSE06's by our DFT code. These values leave out spin–orbit coupling, which narrows the ground state's gap by 0.09 eV.", "As the Fermi level rises through the gap, the defect's charge goes from +1 to −1. (+1/−1) lies 2.32 eV above the valence-band top and 2.51 eV below the conduction-band bottom. It takes more than one electron at once (negative U), and there the charge 0 lies 1.36 eV higher.", "Counting from the valence-band top, the study from r²SCAN+rVV10's energies, in the same gap, has (+1/−1) at 2.18 eV.", "At a charge of +1, it has 1 H at 1.10 Å, where O had 2 H at 0.97 Å (of which 1 H is now 1.42 Å away). At a charge of −1, it has 1 H at 1.41 Å, where O had 2 H at 0.97 Å (of which 2 H are now 2.68 to 2.92 Å away), and lies 0.7 Å off the site, and 2 H atoms have moved 1.8 to 2.0 Å away from the defect's site.", "At a charge of +1 at least one starting structure didn't settle, or rearranged the whole cell, and is left out.", "HSE06 often makes so wide a gap too narrow, by a few tenths of an eV or, in the widest, by over 2 eV, so levels may lie further from one edge or both than is given, and one just inside the true gap may be missed."], "on_the_method": {"known_error": "Twenty donors' levels were 0.13 eV from measured ones on average, but the eight deeper than 0.1 eV were 0.3 off and the worst 1.2."}}, "run_times": {"this_property": ["Our DFT code, r²SCAN single point, 2 runs (48 atoms): 11 s (18 k-points) and 36 s (75 k-points) on 16 vCPUs.", "Our DFT code, r²SCAN single point with band energies, 3 runs (48 atoms, 18 k-points): from 26 s (bands at 45 k-points) to 37 s (bands at 75 k-points) on 16 vCPUs (AMD EPYC), summing to 93 s.", "Our DFT code, HSE06 single point with band energies (48 atoms, 12 k-points, bands at 4 k-points): 3.1 min on 32 vCPUs (AMD EPYC).", "Our DFT code, r²SCAN single point with band energies (48 atoms, 36 k-points, bands at 4 k-points): 13 s on 16 vCPUs (AMD EPYC).", "Our DFT code, r²SCAN DFPT Γ-point phonons, permittivity and Born charges with their ground state (48 atoms, 18 k-points, further k-points of its own for the field's response): 2.3 min on 16 vCPUs (AMD EPYC).", "pydefect, finite-size charge corrections, 24 runs: 2 to 3 s each on 4 vCPUs, summing to 54 s.", "Its runs, timed or not, include those on the perfect crystal, and the semilocal search for the defect's structures."]}}